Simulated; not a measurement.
{"material": "amorphous AlN", "defect": "Ti in place of Al", "method": "These results are calculated by density functional theory, in the hybrid HSE06 unless a key names another functional. The film is modelled by 6 periodic cells, with no surface, which were chosen from 12 for a low energy and a wide gap. First the learned potential PET-MAD-S 1.6 quenched them from the melt at about 100 K/ps, with springs to keep hot anions from pairing. r²SCAN then aged each by keeping whichever of over 100 local disturbances lowered it, and r²SCAN+rVV10 relaxed it to zero stress. Plain r²SCAN then relaxed its atoms once more. Each site is a random Al atom of a cell. The film only relaxes about the defect, and isn't melted or annealed with it, so an impurity that was there during growth may be bonded otherwise. Our plane-wave PAW DFT code relaxed each charge at fixed volume and spin, first in r²SCAN (500 eV) from distorted starts and from the neighbouring charges' structures, and then in HSE06 (450 eV) from the best of those, at the k-point (¼, ¼, ¼), with Γ too for the band edges. Spin–orbit coupling and zero-point motion are left out. Charged cells have Kumagai and Oba's correction, and vertical levels that of Gake et al., both in our own code, with the film's dielectric constants from perturbation theory in r²SCAN, at Γ in one to three of its cells.", "known_error": "In our tests, mostly on vacancies, H and main-group guests in oxides and nitrides, a site's thermodynamic level in HSE06 moved by 0.05 eV in VASP at the same structures (root mean square), by 0.2 in a cell four times as large, and by 0.2 with 60% more starts, which moved a mean of six sites by 0.1. Most hardly moved, and a few by 1 eV or more. Those starts moved HSE06's vertical levels by 0.4 eV, and formation energies in both HSE06 and r²SCAN by 0.2, apart from two sites in Si₃N₄. Where we compared them, HSE06's gaps of such cells lay from about 1.5 eV under measured ones (SiO₂ and AlN) to about 1 over (Nb₂O₅), so whether a level near an edge is in a real film's gap isn't settled.", "check_against_measurements": "We found no measured level of an identified defect in an amorphous nitride. In HSE06, eleven vertical levels in amorphous oxides were 0.9 eV from measured absorption, photoemission and detrapping energies (root mean square), which misses our bar of 0.6, though an absorption also has the attraction that these leave out. The error in a change was 1.2 eV, against 2.1 for predicting none. HSE06's thermodynamic levels in two silicate glasses failed against redox potentials in melts: under 80% of pairs were in order, and changes were worse than predicting none. A melt compensates each charge and these cells don't, and the errors follow the defect's charge, by about 1 eV for each unit.", "definitions": "A level is the Fermi level at which two relaxed charges are equal in energy, whatever barrier lies between them. A vertical level keeps the atoms of its first charge, and has no attraction between electron and hole. Each method's edges are its own highest filled and lowest empty levels of the same cell with nothing added. They can be tail states, and they and the film's own traps can lie on the miscoordinated atoms that a fast quench leaves. U is the level at which a charge gains an electron less that at which it loses one. It is given only at sites where every carrier is on or beside the defect, and the spin on the Ti changes in both steps with no bond between anions made or broken, so its mean needn't be the difference of the mean levels. A carrier counts as spread if under about half of it lies in a sphere of 15 atoms' volume. So small a cell can't hold a shallow, hydrogen-like state. A state with no unpaired electron is spin-restricted. Each method has its own state of each charge, which is the lowest that it found, except that one with a spread carrier has to be 0.7 eV lower to count, and one with a carrier trapped elsewhere 0.5 eV. Charges that weren't tried can be lower, as the film itself can trap further carriers. A bond is any contact within 0.45 Å of the covalent radii's sum that no third atom bridges at over 80°. Formation energies have the Fermi level at the method's own valence edge, and exchange atoms with ω-Ti and fcc Al. They leave out what the glass itself gained, where undoing the defect shows a gain. If the Ti held all the change, its formal valence would be the charge plus 3. An atom's spin or share is that in its Voronoi cell.", "charges_tried": ["+1", "0", "−1"], "site": "5 of 6", "place_angstrom": [6.77, 8.62, 6.18], "bonds_of_the_Al_that_was_there_in_r2scan": "N at 1.84, N at 1.85, N at 1.86, N at 1.89 Å", "the_host_cells_atoms_by_number_of_bonds_in_r2scan": {"Al": {"3": 2, "4": 50, "5": 2}, "N": {"3": 3, "4": 48, "5": 3}}, "structure_before_relaxing_made_from_the_r2scan_host": {"lattice_angstrom": [[10.479, -0.015, 0.032], [-0.015, 10.631, 0.062], [0.032, 0.062, 10.522]], "positions_angstrom": {"Al1": [3.15, 1.69, 5.89], "Al2": [1.75, 6.84, 5.74], "Al3": [10.29, 4.78, 3.6], "Al4": [6.52, 10.63, 10.24], "Al5": [8.08, 7.09, 2.48], "Al6": [2.25, 2.77, 8.8], "Al7": [0.48, 4.71, 6.62], "Al8": [5.97, 8.87, 3.47], "Al9": [9.98, 8.97, 7.02], "Al10": [8.47, 1.55, 9.95], "Al11": [3.83, 9.45, 5.52], "Al12": [2.97, 8.74, 2.9], "Al13": [4.85, 1.46, 7.86], "Al14": [4.55, 6.6, 1.9], "Al15": [8.0, 0.51, 7.07], "Al16": [7.97, 5.59, 5.41], "Al17": [8.32, 9.63, 1.28], "Al18": [0.63, 9.84, 2.33], "Al19": [9.01, 6.24, 8.34], "Al20": [2.17, 10.35, 8.19], "Al21": [5.87, 0.84, 5.16], "Al22": [10.29, 8.22, 10.36], "Al23": [2.81, 4.69, 3.76], "Al24": [1.4, 5.69, 9.27], "Al25": [7.61, 2.98, 6.95], "Al26": [4.69, 9.55, 8.3], "Al27": [9.5, 5.53, 0.59], "Al28": [3.67, 4.59, 6.86], "Al29": [9.61, 3.19, 1.52], "Al30": [6.46, 1.45, 2.33], "Al31": [1.29, 6.65, 1.68], "Al32": [5.45, 3.51, 4.5], "Al33": [7.8, 8.93, 8.92], "Al34": [0.27, 1.67, 6.6], "Al35": [8.44, 10.18, 4.32], "Al36": [1.11, 10.14, 5.19], "Al37": [10.3, 7.6, 4.13], "Al38": [8.29, 2.49, 4.54], "Al39": [2.15, 4.25, 1.29], "Al40": [4.29, 5.2, 9.83], "Al41": [3.2, 1.28, 3.08], "Al42": [3.3, 7.14, 7.7], "Al43": [6.4, 7.1, 0.09], "Al44": [0.46, 1.57, 3.57], "Al45": [6.67, 4.56, 1.71], "Al46": [0.76, 0.87, 0.32], "Al47": [4.6, 3.0, 1.59], "Al48": [9.87, 3.48, 9.01], "Al49": [4.78, 6.69, 4.98], "Al50": [6.12, 6.61, 7.74], "Al51": [3.08, 8.1, 10.41], "Al52": [7.17, 4.3, 9.81], "Al53": [3.65, 0.27, 0.32], "N54": [0.52, 8.19, 5.66], "N55": [8.35, 9.56, 6.15], "N56": [5.46, 4.02, 0.19], "N57": [6.38, 1.46, 6.85], "N58": [1.44, 0.96, 2.08], "N59": [7.03, 8.83, 0.12], "N60": [2.55, 4.32, 9.96], "N61": [4.51, 6.86, 0.05], "N62": [4.45, 1.88, 4.63], "N63": [1.21, 5.18, 4.79], "N64": [0.7, 3.12, 7.72], "N65": [4.61, 1.12, 1.71], "N66": [10.1, 2.3, 10.51], "N67": [3.46, 7.63, 5.92], "N68": [1.12, 8.05, 2.85], "N69": [10.17, 9.85, 0.72], "N70": [7.52, 0.82, 0.94], "N71": [9.23, 7.23, 1.07], "N72": [8.23, 4.23, 0.87], "N73": [10.2, 10.42, 3.93], "N74": [2.76, 10.07, 4.18], "N75": [8.03, 3.07, 8.78], "N76": [2.99, 3.21, 2.56], "N77": [7.16, 3.85, 5.32], "N78": [7.3, 1.01, 3.95], "N79": [6.04, 3.28, 2.76], "N80": [4.96, 0.36, 9.4], "N81": [1.91, 5.82, 7.39], "N82": [6.17, 8.52, 7.93], "N83": [3.09, 8.7, 8.66], "N84": [1.46, 1.66, 5.15], "N85": [6.47, 6.35, 1.88], "N86": [8.98, 1.88, 6.21], "N87": [9.02, 6.21, 3.88], "N88": [6.53, 6.78, 5.82], "N89": [3.71, 0.08, 6.93], "N90": [3.1, 9.31, 1.16], "N91": [3.58, 2.82, 7.44], "N92": [2.9, 5.79, 2.19], "N93": [2.22, 0.99, 9.6], "N94": [9.24, 5.37, 6.74], "N95": [5.63, 9.62, 5.1], "N96": [1.43, 7.2, 10.4], "N97": [7.24, 6.08, 9.14], "N98": [9.44, 8.08, 8.59], "N99": [7.76, 8.91, 3.01], "N100": [4.2, 4.88, 5.02], "N101": [8.02, 0.14, 8.86], "N102": [0.66, 10.47, 7.12], "N103": [4.56, 7.74, 3.34], "N104": [0.38, 4.84, 1.72], "N105": [4.53, 5.74, 8.02], "N106": [10.12, 5.24, 9.42], "N107": [9.69, 2.97, 3.39], "Ti108": [6.77, 8.62, 6.18]}}, "gap_in_hse06_ev": 3.39, "gap_in_r2scan_ev": 2.66, "levels": [{"charges": "+1/0", "above_valence_edge_in_hse06_ev": 2.53, "below_conduction_edge_in_hse06_ev": 0.86, "above_valence_edge_in_r2scan_ev": 2.14}, {"charges": "0/−1", "above_valence_edge_in_hse06_ev": 3.04, "below_conduction_edge_in_hse06_ev": 0.34, "above_valence_edge_in_r2scan_ev": 2.31, "notes_on_hse06": ["Here a carrier lies mainly on the film's atoms beyond the defect's first neighbours at charge −1, in a trap that the film has anyway or that the defect made."]}], "vertical_levels": [{"from_charge": "0", "to_charge": "+1", "above_valence_edge_in_hse06_ev": 1.7, "below_conduction_edge_in_hse06_ev": 1.69}], "states_in_hse06": [{"charge": "+1", "unpaired_electrons": 0, "lowest_of_the_charges_tried_at_fermi_levels": "below 2.53 eV", "formation_energy_in_r2scan_ev": -0.65, "correction_included_in_hse06_ev": 0.3, "bonds_of_the_added_Ti": "N at 1.87, N at 1.87, N at 1.88, N at 1.92 Å", "unpaired_electrons_tried_in_either_method": [0], "starts": {"HSE06": 1, "r²SCAN": 7}, "largest_force_ev_per_angstrom": 0.015}, {"charge": "0", "unpaired_electrons": 1, "carriers": "on or beside the defect", "lowest_of_the_charges_tried_at_fermi_levels": "above 2.53 eV and below 3.04 eV", "formation_energy_in_r2scan_ev": 1.49, "bonds_of_the_added_Ti": "N at 1.92, N at 1.98, N at 1.99, N at 1.99 Å", "atoms_with_most_spin": [{"atom": "Ti108", "spin": 0.8}], "other_minima": [{"uncorrected_energy_over_this_in_hse06_ev": -0.13, "unpaired_electrons": 1, "carriers": "some trapped elsewhere in the film"}], "unpaired_electrons_tried_in_either_method": [1], "starts": {"HSE06": 2, "r²SCAN": 9}, "largest_force_ev_per_angstrom": 0.021, "relaxed_positions_of_atoms_that_moved_over_0.15_angstrom": {"N88": [6.47, 6.64, 5.84]}}, {"charge": "−1", "unpaired_electrons": 0, "carriers": "some trapped elsewhere in the film", "lowest_of_the_charges_tried_at_fermi_levels": "above 3.04 eV", "formation_energy_in_r2scan_ev": 3.8, "correction_included_in_hse06_ev": 0.13, "bonds_of_the_added_Ti": "N at 1.83, N at 1.89, N at 1.91, N at 1.94 Å", "shortest_new_or_shortened_unbridged_contacts_between_the_films_cations": ["Al8–Al30 at 2.71 Å"], "trapped_pairs": [{"what": "a pair of electrons", "mainly_on": [{"atom": "Al8", "share": 0.35, "from_the_added_atom_angstrom": 3.1, "bonds": "N at 1.93, N at 2.00, N at 2.10, Al at 2.71 Å"}, {"atom": "Al30", "share": 0.12, "from_the_added_atom_angstrom": 4.9, "bonds": "N at 1.90, N at 1.96, N at 1.98, N at 2.12, Al at 2.71 Å"}]}], "other_minima": [{"uncorrected_energy_over_this_in_hse06_ev": 0.03, "unpaired_electrons": 2}, {"uncorrected_energy_over_this_in_hse06_ev": 0.52, "unpaired_electrons": 2, "carriers": "on or beside the defect"}, {"uncorrected_energy_over_this_in_hse06_ev": 0.63, "unpaired_electrons": 0, "carriers": "on or beside the defect"}], "unpaired_electrons_tried_in_either_method": [0, 2], "starts": {"HSE06": 4, "r²SCAN": 15}, "largest_force_ev_per_angstrom": 0.032, "relaxed_positions_of_atoms_that_moved_over_0.15_angstrom": {"Al8": [5.89, 9.2, 3.21], "Al30": [6.28, 1.14, 2.36], "Al37": [10.14, 7.76, 4.05], "N65": [4.48, 1.23, 1.56], "N99": [7.95, 8.84, 3.13]}}]}